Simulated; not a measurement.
{"formula": "Zr3Fe8Co", "space_group": "R3m", "property": "magnetic ground state among collinear orders", "method": {"name": "r²SCAN", "program": "dft", "known_error": "On metals of V to Ni other than oxides and halides in our tests, it told rightly whether a magnet has a net moment or is an antiferromagnet in 82 of 96, made strong magnets' net moments 14% too large on average, and gave moments to 13 of 22 that have no magnetic order. Its competing phases and elements may have used any of our builds. Put on one zero, their energies agreed within 0.13 meV per atom in nine of ten, but about one magnetic run in fifty ended in another state."}, "notes": ["The moments are spins alone, and a site's is that within a sphere whose radius is about 0.4 of its atom's shortest bond.", "A label such as Zr1 counts that element's sites, in the structure's order.", "Moments that are too large can reverse the polarisation's sign, as they do in iron.", "r²SCAN puts the magnetic metals Cr, Fe and Co too low in energy beside many of their compounds, so one that has been made can seem unstable, most of all where that element is among its competing phases.", "In our tests r²SCAN made most magnetic metals' net moments too large, a few by over half. A weak moment can be several times too large, and even a large one may not be real."], "caution": "Some of these results are doubtful; see the notes after them.", "values": {"magnetic_order": "ferrimagnetic", "kind_of_order_is_decided_in_this_method": true, "net_moment_μB_per_formula_unit": 17.77, "magnetisation_T": 1.22, "site_moments_μB": {"Zr1": -0.59, "Zr2": -0.71, "Zr3": -0.6, "Fe1": 2.64, "Fe2": 2.51, "Fe3": 2.52, "Fe4": 2.5, "Co": 2.04}, "spin_polarisation_at_fermi_level_percent": -34, "list_of_orders": [{"order": "parallel spins on Fe1, Fe2, Fe3, Fe4 and Co with Zr1, Zr2 and Zr3 opposed", "energy_meV_per_magnetic_atom": 0}, {"order": "spins opposed in none of the Fe1–Fe4 pairs at 2.44 Å, none of the Fe1–Fe3 pairs at 2.45 Å, none of the Fe2–Fe4 pairs at 2.49 Å, all of the Fe2–Fe3 pairs at 2.49 Å and none of the Co–Fe3 pairs at 2.82 Å", "energy_meV_per_magnetic_atom": 64}, {"order": "spins opposed in none of the Fe1–Fe4 pairs at 2.44 Å, none of the Fe1–Fe3 pairs at 2.45 Å, all of the Fe2–Fe4 pairs at 2.49 Å, none of the Fe2–Fe3 pairs at 2.49 Å and none of the Co–Fe3 pairs at 2.82 Å", "energy_meV_per_magnetic_atom": 68}, {"order": "spins opposed in all of the Fe1–Fe4 pairs at 2.44 Å, none of the Fe1–Fe3 pairs at 2.45 Å, none of the Fe2–Fe4 pairs at 2.49 Å, none of the Fe2–Fe3 pairs at 2.49 Å and none of the Co–Fe3 pairs at 2.82 Å", "energy_meV_per_magnetic_atom": 77}, {"order": "Co opposed to Fe (spins opposed in none of the Fe1–Fe4 pairs at 2.44 Å, none of the Fe1–Fe3 pairs at 2.45 Å, none of the Fe2–Fe4 pairs at 2.49 Å, none of the Fe2–Fe3 pairs at 2.49 Å and all of the Co–Fe3 pairs at 2.82 Å)", "energy_meV_per_magnetic_atom": 97}]}, "structure": {"cell": {"a": 4.93, "c": 24.185}, "sites": [["Zr", "3a", 0, 0, 0], ["Zr", "3a", 0, 0, 0.1288], ["Zr", "3a", 0, 0, 0.511], ["Fe", "3a", 0, 0, 0.3161], ["Fe", "3a", 0, 0, 0.8165], ["Fe", "9b", 0.1672, 0.8328, 0.3987], ["Fe", "9b", 0.1671, 0.8329, 0.9007], ["Co", "3a", 0, 0, 0.6314]], "relaxed_in": "r²SCAN", "starting_structure": "a calculated one from the Alexandria database"}, "ground_state": {"method": "r²SCAN", "program": "dft", "energy_above_hull_meV_per_atom": 80}, "notes_on_the_results": {"notes": ["By their coarse meshes of k-points, the list's energies can be several meV off.", "The polarisation is averaged over about 0.1 eV, and is negative since it favours the minority spin.", "This is the lowest state found from 36 collinear starts. The list's distances and energies, per Fe or Co atom, are from rougher runs with fewer k-points, on the structure relaxed from parallel spins. With the two compared states relaxed and with the full k-points, the best other state whose large spins aren't parallel lies 60 meV per Fe or Co atom higher. The list leaves out further states, from +87 up."]}}